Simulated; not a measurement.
{"formula": "ScAs", "space_group": "Fm-3m", "property": "band gap", "method": {"name": "HSE06, without phonons or spin–orbit coupling", "program": "dft", "known_error": "In our tests HSE06 closed several narrow gaps, of up to 0.3 eV, and an optical one of 0.75 eV. A zero can also be false where the real crystal has a lower symmetry."}, "values": {"band_gap_eV": 0.0}, "measured": ["Measured: band gap 0 eV (metallic, no gap)."], "structure": {"cell": {"a": 5.475}, "sites": [["Sc", "4a", 0, 0, 0], ["As", "4b", 0.5, 0.5, 0.5]], "relaxed_in": "r²SCAN", "starting_structure": "a measured one from the Crystallography Open Database"}, "ground_state": {"method": "r²SCAN", "program": "dft", "energy_above_hull_meV_per_atom": 0, "band_gap_eV": 0.0, "magnetic_order": "none"}, "run_times": {"this_property": ["HSE06 single point with band energies (2 atoms, 7×7×7 k-mesh, bands at 2 k-points): 13 s on 16 vCPUs (AMD EPYC)."]}}